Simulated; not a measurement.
{"formula": "C10H12N4O5", "space_group": "P-1", "property": "band gap", "method": {"name": "HSE06, without phonons or spin–orbit coupling, but for the values that name the coupling", "program": "dft", "known_error": "In our tests on crystals of molecules or rare-gas atoms, HSE06's gap was 2 to 4.6 eV narrower than our G₀W₀'s and 3.8 narrower than one measured band gap, though 0.3 above one edge of absorption."}, "notes": ["Coordinates of k are in the reciprocal axes of the conventional cell."], "values": {"band_gap_eV": 5.6, "gap_type": "indirect, but nearly direct", "valence_top_at": "zone-boundary point k = (0.5, 0, −0.5)", "conduction_bottom_at": "zone-boundary point k = (0.5, 0.5, −0.5)", "least_direct_gap_eV": 5.61, "least_direct_gap_at": "zone-boundary point k = (0.5, 0.5, −0.5)", "band_gap_with_spin_orbit_eV": 5.6}, "structure": {"cell": {"a": 7.131, "b": 8.728, "c": 9.603, "alpha": 113.54, "beta": 103.16, "gamma": 91.91}, "sites": [["C", "2i", 0.017, 0.2731, 0.424], ["C", "2i", 0.0163, 0.7838, 0.7351], ["C", "2i", 0.2021, 0.471, 0.8697], ["C", "2i", 0.2181, 0.9427, 0.6878], ["C", "2i", 0.246, 0.8697, 0.2054], ["C", "2i", 0.336, 0.2419, 0.7643], ["C", "2i", 0.3557, 0.5157, 0.8253], ["C", "2i", 0.3831, 0.0653, 0.7079], ["C", "2i", 0.4031, 0.1279, 0.2072], ["C", "2i", 0.4282, 0.9447, 0.1806], ["H", "2i", 0.0517, 0.2557, 0.1934], ["H", "2i", 0.1164, 0.3771, 0.5186], ["H", "2i", 0.0852, 0.2354, 0.8562], ["H", "2i", 0.1004, 0.5459, 0.9242], ["H", "2i", 0.135, 0.8171, 0.444], ["H", "2i", 0.2184, 0.9983, 0.9225], ["H", "2i", 0.3568, 0.4275, 0.3565], ["H", "2i", 0.3665, 0.6132, 0.4755], ["H", "2i", 0.4172, 0.6344, 0.8334], ["H", "2i", 0.409, 0.0302, 0.5918], ["H", "2i", 0.4309, 0.8755, 0.0584], ["H", "2i", 0.448, 0.6279, 0.2889], ["O", "2i", 0.0948, 0.8239, 0.0931], ["O", "2i", 0.2616, 0.8636, 0.3355], ["O", "2i", 0.3042, 0.5334, 0.3677], ["O", "2i", 0.3227, 0.1531, 0.0889], ["O", "2i", 0.4615, 0.2405, 0.3452], ["N", "2i", 0.1091, 0.8284, 0.5498], ["N", "2i", 0.1631, 0.9175, 0.8017], ["N", "2i", 0.193, 0.301, 0.8313], ["N", "2i", 0.4363, 0.3717, 0.7604]], "relaxed_in": "r²SCAN+rVV10", "starting_structure": "a measured one from the Crystallography Open Database"}, "ground_state": {"method": "r²SCAN+rVV10", "program": "dft", "energy_above_hull_meV_per_atom": 159, "band_gap_eV": 4.62, "magnetic_order": "none"}, "notes_on_the_results": {"notes": ["Spin–orbit coupling doesn't change the gap in r²SCAN on this structure, and so is taken not to change HSE06's.", "The remaining notes are on the crystal's structure and ground state.", "Its volume ends 5% smaller than in the measured structure from which it began. The calculation leaves out thermal and zero-point expansion."]}, "run_times": {"this_property": ["HSE06 single point with band energies (62 atoms, 12 k-points, bands at 8 k-points): 44 s on 16 vCPUs (Intel Xeon).", "r²SCAN single point, 2 runs (62 atoms): 9 s (24 k-points) and 42 s (96 k-points) on 16 vCPUs.", "r²SCAN single point with band energies, 3 runs (62 atoms, 24 k-points): from 18 s (bands at 60 k-points) to 44 s (bands at 86 k-points) on 16 vCPUs, summing to 91 s.", "r²SCAN+SOC single point with band energies (62 atoms, 24 k-points, with a search for the band edges over many further k-points): 63 s on 16 vCPUs (Intel Xeon).", "Together these used 66 vCPU-minutes.", "Of these, the runs added for a study of the band edges with spin–orbit coupling (methods run: r²SCAN, r²SCAN+SOC) used 55 vCPU-minutes.", "A calculation may also rest on runs that weren't added for it."]}}